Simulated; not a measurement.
{"formula": "LiZnRhF6", "space_group": "P4_2nm", "property": "relaxed structure and formation energy", "method": {"name": "r²SCAN", "program": "dft", "known_error": "On oxides and halides in our tests, it missed measured formation enthalpies by 0.07 eV per atom and volumes by 1% on average. Its competing phases and elements may have used any of our builds. Put on one zero, their energies agreed within 0.13 meV per atom in nine of ten, but about one magnetic run in fifty ended in another state."}, "notes": ["A learned potential took the relaxation's first steps, and DFT finished it. No distortion of lower symmetry was looked for, except any that an order of spins or orbitals brings, so the crystal may be unstable against one.", "The hull is built from a list of measured and predicted phases of these elements, in the same method. Most of those were relaxed by a learned potential and then loosely by DFT, which in a few left the potential's cell as it was.", "In our tests the cohesive energies of 22 transition metals missed by 0.4 eV per atom on average, and a compound carries its elements' errors in proportion.", "A label such as F1 counts that element's sites, in the structure's order.", "The formation energy is relative to bcc Li, hcp Zn, fcc Rh and F₂ molecules.", "Our list of phases has no other structure of this formula, so none was compared.", "The relaxed crystal is itself among the listed phases, one from the Materials Project.", "In our tests on compounds of Rh, Ir, Pd, Pt or Au with oxygen or a halogen, the gap in r²SCAN was typically 30 to 50% narrower than HSE06's, which may itself be too wide."], "structure": {"cell": {"a": 4.661, "c": 9.249}, "sites": [["Li", "2a", 0, 0, 0], ["Zn", "2a", 0, 0, 0.3302], ["Rh", "2a", 0, 0, 0.6661], ["F", "4c", 0.1945, 0.1945, 0.5022], ["F", "4c", 0.1944, 0.1944, 0.8304], ["F", "4c", 0.1991, 0.1991, 0.1648]], "relaxed_in": "r²SCAN", "before_relaxation": {"source": "a calculated one from the Materials Project", "space_group": "P4_2nm", "cell": {"a": 4.763, "c": 9.437}, "sites": [["Li", "2a", 0, 0, 0], ["Zn", "2a", 0, 0, 0.3303], ["Rh", "2a", 0, 0, 0.6669], ["F", "4c", 0.1935, 0.1935, 0.5028], ["F", "4c", 0.1939, 0.1939, 0.8304], ["F", "4c", 0.1998, 0.1998, 0.1652]]}}, "values": {"formation_energy_eV_per_atom": -2.398, "energy_above_hull_meV_per_atom": 0, "cohesive_energy_eV_per_atom": 3.93, "band_gap_eV": 2.41, "gap_is_direct": false, "least_direct_gap_eV": 2.45, "density_g_per_cm3": 4.78, "volume_Å3_per_atom": 11.16, "magnetic_order": "none", "dimensions_of_bonding": 3, "is_polar": true, "nearest_neighbours_Å": {"Rh–F": 1.98, "Li–F": 2.01, "Zn–F": 2.01}, "neighbours": {"Li": "6 F (4 at 2.01 and 2 at 2.03 Å) [LiF₆ octahedron, angles 78 to 100°]", "Zn": "6 F (2 at 2.01, 2 at 2.02 and 2 at 2.04 Å) [ZnF₆ octahedron, angles 78 to 101°]", "Rh": "6 F (2 at 1.98 and 4 at 1.99 Å) [RhF₆ octahedron, angles 80 to 100°]", "F1": "1 Rh at 1.99 Å, 1 Li at 2.01 Å and 1 Zn at 2.04 Å", "F2": "1 Rh at 1.99 Å, 1 Zn at 2.01 Å and 1 Li at 2.03 Å", "F3": "1 Rh at 1.98 Å, 1 Li at 2.01 Å and 1 Zn at 2.02 Å"}, "shortest_distances_of_other_pairs_Å": {"Li–Zn": 3.05, "Li–Rh": 3.09, "Zn–Rh": 3.11}, "lowest_mixture_of_other_formulas": [{"formula": "LiRhF4", "space_group": "I4_1/a", "share_of_atoms": 0.667, "formation_energy_eV_per_atom": -2.281, "structure_is_by_analogy": true}, {"formula": "ZnF2", "space_group": "P4_2/mnm", "share_of_atoms": 0.333, "formation_energy_eV_per_atom": -2.591, "structure_is_from": "the Materials Project"}], "energy_above_that_mixture_meV_per_atom": -14}, "notes_on_the_results": {"notes": ["Through its 6 F, Li shares edges with 1 Zn and 1 Rh, and corners with 4 Zn and 4 Rh. Through its 6 F, Zn shares edges with 1 Li and 1 Rh, and corners with 4 Li and 4 Rh. Through its 6 F, Rh shares edges with 1 Li and 1 Zn, and corners with 4 Li and 4 Zn.", "No moments survive from a start with parallel spins.", "The band gap is indirect, from Γ to A. The least direct gap lies at A."]}, "run_times": {"relaxation_and_ground_state": ["The learned potential PET-MAD, first guess at the structure, which DFT may not use (18 atoms): 17 s on 4 vCPUs (Intel Xeon).", "r²SCAN single point, 2 runs (18 atoms): 26 s (192 k-points) and 39 s (75 k-points, spin-polarised) on 4 vCPUs (Intel Xeon).", "r²SCAN relaxation (18 atoms, 75 k-points, 5 steps): 25 s on 4 vCPUs (Intel Xeon).", "r²SCAN single point with band energies (18 atoms, 75 k-points, bands at 59 k-points): 14 s on 16 vCPUs (Intel Xeon).", "r²SCAN single point with band energies (18 atoms, 75 k-points, bands at 6 k-points): 17 s on 4 vCPUs (Intel Xeon).", "Together these used 12 vCPU-minutes."]}}